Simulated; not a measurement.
{"formula": "La12Mn3Al4Se28", "space_group": "P1", "property": "band gap", "method": {"name": "HSE06, without phonons or spin–orbit coupling", "program": "dft", "known_error": "In our tests on 44 magnetic insulators of 3d metals, HSE06 missed the measured gap, mostly an edge of absorption, by 0.7 eV on average, and was usually too wide."}, "notes": ["Whether the gap is direct is left open, since the calculated cell is nearly 2 copies of a smaller one, whose bands it folds together.", "HSE06 can hold up moments and open a false gap in a compound that is really a metal, as many with one d electron or a mixed valence are.", "The remaining notes are on the crystal's structure and ground state.", "r²SCAN+rVV10 can choose the wrong magnetic order, or give one to a crystal that really has none."], "caution": "The crystal's structure or ground state is in some doubt; see the notes after the results.", "values": {"band_gap_eV": 0.65, "gap_type": null, "least_direct_gap_eV": null}, "structure": {"cell": {"a": 10.539, "b": 12.301, "c": 12.345, "alpha": 61.86, "beta": 64.58, "gamma": 64.63}, "sites": [["La", "1a", 0, 0, 0], ["La", "1a", -0.012, 0.5069, 0.4923], ["La", "1a", 0.0716, 0.6955, 0.7037], ["La", "1a", 0.0838, 0.205, 0.1893], ["La", "1a", 0.3643, 0.1885, 0.6728], ["La", "1a", 0.3701, 0.6712, 0.175], ["La", "1a", 0.4486, 0.3682, 0.8882], ["La", "1a", 0.4542, 0.8864, 0.3585], ["La", "1a", 0.594, 0.2471, 0.2359], ["La", "1a", 0.6, 0.7368, 0.7404], ["La", "1a", 0.8458, 0.1448, 0.6261], ["La", "1a", 0.856, 0.6292, 0.1391], ["Mn", "1a", 0.2218, 0.216, 0.4064], ["Mn", "1a", 0.2238, 0.6891, 0.9383], ["Mn", "1a", 0.2222, 0.9619, 0.6686], ["Al", "1a", 0.5603, 0.9349, 0.0134], ["Al", "1a", 0.5554, 0.4437, 0.5224], ["Al", "1a", 0.8887, 0.3562, 0.937], ["Al", "1a", 0.8932, 0.8577, 0.4333], ["Se", "1a", -0.0051, 0.8901, 0.8253], ["Se", "1a", 0.0761, 0.7117, 0.161], ["Se", "1a", 0.076, 0.1923, 0.6696], ["Se", "1a", 0.1303, 0.2138, 0.9308], ["Se", "1a", 0.1308, 0.7098, 0.4356], ["Se", "1a", 0.1258, 0.514, 0.9648], ["Se", "1a", 0.1309, 0.0268, 0.4571], ["Se", "1a", 0.3067, 0.3916, 0.3828], ["Se", "1a", 0.323, 0.9089, 0.8569], ["Se", "1a", 0.3188, 0.9367, 0.1571], ["Se", "1a", 0.3196, 0.4467, 0.6703], ["Se", "1a", 0.3553, 0.7397, 0.6611], ["Se", "1a", 0.3793, 0.1971, 0.1771], ["Se", "1a", 0.4471, 0.0449, 0.4929], ["Se", "1a", 0.471, 0.5379, 0.9866], ["Se", "1a", 0.558, 0.1233, 0.8317], ["Se", "1a", 0.5563, 0.6249, 0.3341], ["Se", "1a", 0.6413, 0.2546, 0.4707], ["Se", "1a", 0.658, 0.7419, 0.9699], ["Se", "1a", 0.6979, 0.4191, 0.6432], ["Se", "1a", 0.7122, 0.9083, 0.1272], ["Se", "1a", 0.7439, 0.2354, 0.9655], ["Se", "1a", 0.7383, 0.7463, 0.4591], ["Se", "1a", 0.7985, 0.4045, 0.1273], ["Se", "1a", 0.7996, 0.9056, 0.6241], ["Se", "1a", 0.8885, 0.0461, 0.2518], ["Se", "1a", 0.8923, 0.536, 0.7473], ["Se", "1a", 0.9806, 0.3651, 0.3539]], "relaxed_in": "r²SCAN+rVV10", "starting_structure": "a calculated one from the Materials Project"}, "ground_state": {"method": "r²SCAN+rVV10", "program": "dft", "energy_above_hull_meV_per_atom": 12, "band_gap_eV": 0.26, "magnetic_order": "ferrimagnetic", "kind_of_order_is_decided_in_this_method": false}, "notes_on_the_results": {"notes": ["The remaining notes are on the crystal's structure and ground state.", "The magnetic order is undecided, since the lowest states are too close to rank with confidence.", "Calculated moments can open a gap as narrow as this crystal's in one that is really a metal, as r²SCAN's do in TaSe₂, though a real gap may also be wider."]}, "run_times": {"this_property": ["HSE06 single point with band energies, 3 runs (47 atoms, 4 k-points, spin-polarised): from 4.3 min (bands at 3 k-points) to 9.2 min (bands at 7 k-points) on 32 vCPUs (Intel Xeon), summing to 18 min.", "PBEsol+U single point, 2 runs (47 atoms, 4 k-points, spin-polarised): 26 to 33 s each on 16 vCPUs (Intel Xeon).", "PBEsol+U search for the lowest filling of the orbitals (47 atoms, 4 k-points, spin-polarised, light settings): 1.8 min on 16 vCPUs (Intel Xeon).", "Together these used 10 vCPU-hours."]}}